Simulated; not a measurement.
{"title": "A matched pair for the selective deposition of Ru: Ru(tmm)(CO)₃, with AcOH as the inhibitor, on Pt(111) and on SiO₂", "precursor": "Ru(tmm)(CO)₃ [tricarbonyl(trimethylenemethane)ruthenium]", "inhibitor": "AcOH [acetic acid]", "co-reactant": "H₂ [hydrogen]", "series": ["Selective deposition: Ru(tmm)(CO)₃ [tricarbonyl(trimethylenemethane)ruthenium], after AcOH [acetic acid], on two surfaces. The first is each member in turn, and the second is amorphous SiO₂ with 4.1 OH per nm²", "Selective deposition: Ru(tmm)(CO)₃ [tricarbonyl(trimethylenemethane)ruthenium], after each inhibitor, on two surfaces. The first is bare Pt(111), and the second is amorphous SiO₂ with 4.1 OH per nm²"], "method": "Plane-wave PAW DFT, on periodic slabs. Learned potentials quenched any glass and proposed the poses and paths, and r²SCAN+rVV10 refined the lowest, so it gives the structures, bond lengths and charges. The other functionals' energies are single points on those structures, with hybrids only where the slab has a gap. A lower pose or path may exist, and only a few sorts of first reaction were searched. On a layer those were up to three sorts at what is left of the surface, and one attack on the inhibitor.", "known_errors": "Such calculations failed our test of whether they predict a measured selectivity. A kinetic rule, which we fixed beforehand, turned their energies into a call of growth on one surface, on the other, or with no selectivity. It was right for 22 of 50 published cases (44%), where always saying “no selectivity” is right for 25. Of the 25 selective cases it got 6 and had 3 backwards, and it called 9 of the other 25 selective. Where all the functionals agreed it was right for 19 of 38. On 24 further cases it got 11, as does that same guess. This tests the slabs, the energies and that rule together, and says nothing of any one energy's accuracy. The simpler comparisons of rates that are given here weren't tested themselves, and neither they nor the methods' agreement should be read as a forecast of whether or where a film grows. Each surface is one small, ideal patch, which is taken to stay as it is. A rate is that of the most reactive site that was found, however scarce, so a face with few such sites can seem as reactive as one with many. Steps, grain boundaries, dirt, later reactions, the precursor's decomposition in the gas and the growth of nuclei are left out, so a ratio of first steps' rates isn't a film's selectivity. This method's transition states missed our check against measurements: r²SCAN+rVV10 put 18 of 19, mostly of small molecules on silicon and metals, lower against the gas than experiments do, and was off by 0.38 eV on average (76% of their mean size, or 3.7 decades in a rate at 250 °C), and rev-vdW-DF2 by 0.30 eV (59%). A second check judged r²SCAN+rVV10's mean errors by pass marks that we fixed beforehand. Its measurements are mostly of small molecules, and its desorptions mostly of weakly bound ones, near 200 K. The 55 free-energy barriers to desorption from metals were 22% off, mostly too high, which passes, but is no better than guessing one value for all (rev-vdW-DF2 was 30% off, mostly too low, and misses). Without Au and Ag r²SCAN+rVV10's error is 32%, which would miss. The 31 on bare oxides and graphite were 18% off, which passes (rev-vdW-DF2 was 29% off, and misses). The 20 prefactors of desorption were 1.5 decades off, mostly too high, which only just passes, but is no better than guessing one value for all. The 16 free-energy barriers to a first reaction on metals were 26% off, mostly too low, which misses (rev-vdW-DF2 was 26% off, mostly too low, and misses). The 14 free-energy barriers to a layer's decomposition on metals were 51% off, mostly too high, which misses, and is no better than guessing one value for all (rev-vdW-DF2 was 50% off, and misses). The worst was four times too high, in a perfect layer that left its fragments no free site, and 3 more layers gave no value. The 10 chances that a precursor reacts at a collision were 4.2 decades off, too high in 8, which misses, and is no better than guessing one value for all (rev-vdW-DF2 was 4.0 decades off, too high in 8, and misses). About half of those references are our estimates from the dose that saturates a face, whereas the calculation is for its best site. The 12 chances that H₂ or CH₄ reacts at a collision with a metal were 1.6 decades off, too high in 12, which passes (rev-vdW-DF2 was 1.0 decades off, too high in 10, and passes). The 43 full layers' densities were 27% off, which misses. On metals the outcome was right for 42 of 43 molecules that react on heating, and 18 of 27 that leave whole, which misses. Another 5 of its slowest cases hadn't ended. No rate was checked for a precursor of Mo, Ru or Hf, on a native oxide, or for any precursor on a layer. The SiO₂ slab isn't in its lowest form. The values here count from the slab as it was prepared, unless they say otherwise.", "definitions": "Energies are electronic ones, in eV, with no zero-point term. A binding energy, a top and a reaction energy count from the surface and the molecule apart, and are negative where they lie lower. A reaction's top is its highest saddle, or what stands in for one, and its products may lie higher still. Its barrier is that top above the whole molecule's bound state, as it's given. No barrier was searched between that state and the gas or a path's start, so the desorption barrier is taken as the binding's size. A reaction's values are those of the site where its path was followed, and its product may lie lower at another. A table of the fastest reaction's rates takes each method's own fastest at each temperature. But on a layer each reaction's way in from the gas was followed too, and gives the top where it's the harder step. A layer's loss counts from the intact layer, with any co-reactant apart. It's that of one of the better-held molecules, so a weaker one may go sooner, and the last ones later. A method that has no value for it is given r²SCAN+rVV10's in the fates. Those and the uptakes are a freshly dosed layer's, before any co-reactant. A star marks what is bound to the surface, and ·H a molecule or ligand that has taken up a hydrogen.", "rates": {"about": "Rates are by transition-state theory, from each named method's energies on r²SCAN+rVV10's structures, with a value for each temperature. The spread is the range of the methods' logarithms. rev-vdW-DF2 and optB88-vdW are close kin, so their agreement shows little. Gases are ideal, with their translation, rigid rotation, symmetry number and spin. Calculated vibrations are r²SCAN+rVV10's harmonic ones, of the whole molecule and of the surface's light atoms that it engages. A small imaginary one counts as real, and any under 50 cm⁻¹ is raised to that. Estimated vibrations come from a rule of ours, which turns a gas's rigid motions into soft vibrations and is fitted to calculated ones, so their prefactors are only typical ones. On 919 calculated states, most of them outside that fit, it misses the free energy's thermal part by 12% on average (about 13-fold in a rate at 280 °C), and by far more with bulky ligands, so it's shifted to match a like calculated state where there is one. For a bulky precursor that is bonded or reacting on an insulator's layer, that shift instead comes from fits of ours to how tightly its structure is held, made on about 4,000 calculated states. With each face left out in turn, they miss those states' thermal part by 5% on average (about threefold in a rate at 250 °C). They're less sure in the most crowded states, and at a top that is no saddle. On a conductor's layer the same fits are used, and are less sure, since they were made on insulators. They're corrected there by half of their mean miss on the clean face, for that precursor or else for others. Every site is taken to cover 0.2 nm², to match the calculated one, to ignore its neighbours and to trap each molecule that strikes it while it's empty. Desorption follows from that by detailed balance. “At once” marks a constant over kT/h, about 10¹³ s⁻¹, where this theory fails and no spread is given. A reaction's rate is how fast an unreacted site is converted for good, if that were its only reaction. A product can fall back until its by-product leaves, or until a further step uses it up, which is assumed to take a second. Only the time that a site spends unreacted is counted, so a rate can exceed that step's. A layer's group that leaves as a molecule counts as lost only once it's in the gas. An H atom that splits off an arriving molecule on a metal is assumed not to return. The rate includes the wait for a molecule, so it can't exceed the collisions, and methods that all reach that limit may still differ on the barrier. Tunnelling, other conformers and a weakly bound molecule's free gliding are left out, so the spread isn't the whole error. These are single steps on an ideal face, and not rates of growth.", "celsius": [150, 250, 350], "pressures_Pa": {"precursor": 10, "inhibitor": 100, "co-reactant": 100}}, "surfaces": {"Pt(111)": {"is": "bare Pt(111)", "work_function_eV": {"r²SCAN+rVV10": 5.82}}, "SiO₂": {"is": "amorphous SiO₂ with 4.1 OH per nm²", "note": "This is one patch of 1.5 nm² of one glass, whose sites differ from each other and from other patches'. It has strained small rings, and hollows about 5 Å deep.", "its_form_here": "These are the values of another form of the surface, 0.02 eV below the prepared one in r²SCAN+rVV10, to which it relaxed once a molecule was taken off.", "slab's_band_edges_from_the_vacuum_eV": {"r²SCAN+rVV10": {"highest_filled": -7.92}, "HSE06-D3(BJ)": {"highest_filled": -8.86, "lowest_empty": -1.55}}}}, "precursor_on_the_clean_surfaces": {"Pt(111)": {"cell": "1.07 nm², 64 atoms before the gas, 3×3 k-points and 570 eV", "doubts": ["Some of these results are doubtful; see the notes after them."], "whole_molecule": {"held_by": "4 bonds between its C and the face's Pt and 4 bonds between its Ru and the face's Pt", "shortest_distances_Å": {"its C to the face's Pt": 2.03, "its Ru to the face's Pt": 2.57}, "its_most_stretched_bond": "Ru–C, by 75%", "bader_charge_of_the_bound_molecule_e": 0.16, "binding_energy_eV": {"r²SCAN+rVV10": -3.96, "rev-vdW-DF2": -3.3, "optB88-vdW": -3.35, "spread": "0.66 eV (17%)"}, "vibrations": "calculated", "desorption": {"log10_prefactor_per_second_at_250_C": 19.2, "log10_rate_constant_per_second": {"r²SCAN+rVV10": [-27.4, -18.4, -12.4], "rev-vdW-DF2": [-19.5, -12.0, -7.0], "optB88-vdW": [-20.0, -12.5, -7.4], "spread": [7.9, 6.4, 5.4]}}}, "fastest_reaction_by_r²SCAN+rVV10_at_250_C": {"equation": "Ru(tmm)(CO)₃ → C₇H₅O₃Ru* + H*, by C–H scission", "doubts": ["Some of these results are doubtful; see the notes after them."], "sort": "scission of one of its C–H bonds", "lengths_at_its_top_Å": {"C–H, parting": 1.53}, "bader_charge_of_the_gas's_atoms_at_its_end_e": 0.03, "barrier_eV": {"r²SCAN+rVV10": 0.94, "rev-vdW-DF2": 0.97, "optB88-vdW": 1.14, "spread": "0.20 eV (21%)"}, "top_eV": {"r²SCAN+rVV10": -3.03, "rev-vdW-DF2": -2.33, "optB88-vdW": -2.21, "spread": "0.82 eV (27%)"}, "reaction_energy_eV": {"r²SCAN+rVV10": -3.61, "rev-vdW-DF2": -2.88, "optB88-vdW": -2.78, "spread": "0.83 eV (23%)"}, "vibrations": "calculated and estimated", "log10_prefactor_per_second_at_250_C": 13.4, "notes_on_the_results": {"doubts": ["By r²SCAN+rVV10 at 250 °C its H could return within a second, so its rate holds only if that H is carried off."]}}, "log10_rate_of_the_fastest_reaction_per_site_per_second": {"r²SCAN+rVV10": [3.0, 4.1, 4.1], "rev-vdW-DF2": [2.6, 4.0, 4.1], "optB88-vdW": [0.6, 3.1, 4.0], "spread": [2.4, 1.0, 0.1]}, "other_reactions": [{"equation": "Ru(tmm)(CO)₃ → Ru(tmm)(CO)₂* + CO*", "doubts": ["Some of these results are doubtful; see the notes after them."], "r²SCAN+rVV10": {"reaction_energy_eV": -3.88}, "notes_on_the_results": {"doubts": ["At 250 °C its product mostly falls back.", "Its reaction energy is that of a lower form of the product, to which no way was calculated."]}}], "notes_on_the_results": {"doubts": ["The bound molecule has a bond far longer than in the gas (Ru–C, by 75%), so it's only loosely called whole. Its binding, and the barriers that count from it, are those of a molecule that has already opened or partly come apart.", "The program warned of the electronic state or energy of the bound molecule (unconfirmed nonmagnetic state)."]}}, "SiO₂": {"cell": "1.45 nm², 101 atoms before the gas, 1×1 k-points and 540 eV", "whole_molecule": {"held_by": "1 hydrogen bond between its O and the face's H", "shortest_distances_Å": {"its O to the face's H": 2.04}, "bader_charge_of_the_bound_molecule_e": 0.04, "binding_energy_eV": {"r²SCAN+rVV10": -0.86, "rev-vdW-DF2": -0.73, "optB88-vdW": -1.06, "HSE06-D3(BJ)": -0.93, "ωB97M-V": -0.89, "spread": "0.33 eV (38%)"}, "vibrations": "calculated", "desorption": {"log10_prefactor_per_second_at_250_C": 17.6, "log10_rate_constant_per_second": {"r²SCAN+rVV10": [8.8, 10.5, 11.6], "rev-vdW-DF2": [10.3, 12.7], "optB88-vdW": [6.3, 8.5, 9.9], "HSE06-D3(BJ)": [7.9, 9.8, 11.0], "ωB97M-V": [8.4, 10.2, 11.4]}}}, "fastest_reaction_by_r²SCAN+rVV10_at_250_C": {"equation": "O–H* + Ru(tmm)(CO)₃ → O–Ru(CO)₃(tmm·H)*", "doubts": ["Some of these results are doubtful; see the notes after them."], "sort": "addition of the face's O–H to its tmm ligand and its Ru", "lengths_at_its_top_Å": {"O–H, parting": 1.51, "H–C, forming": 1.3, "Ru–O, forming": 3.41}, "bader_charge_of_the_gas's_atoms_at_its_end_e": 0.73, "barrier_eV": {"r²SCAN+rVV10": 1.03, "rev-vdW-DF2": 0.96, "optB88-vdW": 0.96, "HSE06-D3(BJ)": 1.05, "ωB97M-V": 1.02, "spread": "0.09 eV (9%)"}, "top_eV": {"r²SCAN+rVV10": 0.17, "rev-vdW-DF2": 0.24, "optB88-vdW": -0.1, "HSE06-D3(BJ)": 0.12, "ωB97M-V": 0.13, "spread": "0.34 eV (200%)"}, "reaction_energy_eV": {"r²SCAN+rVV10": -1.23, "rev-vdW-DF2": -1.05, "optB88-vdW": -1.39, "HSE06-D3(BJ)": -1.19, "ωB97M-V": -1.33, "spread": "0.34 eV (28%)"}, "vibrations": "calculated", "log10_prefactor_per_second_at_250_C": 12.0, "notes_on_the_results": {"doubts": ["By r²SCAN+rVV10 at 250 °C its product mostly falls back, so its rate rests on the assumed further step, and would be higher if that is quicker.", "Its reaction energy is that of a lower form of the product, to which no way was calculated."]}}, "log10_rate_of_the_fastest_reaction_per_site_per_second": {"r²SCAN+rVV10": [-3.4, -3.8, -5.5], "rev-vdW-DF2": [-4.3, -5.5, -6.9], "optB88-vdW": [-0.3, -4.2], "HSE06-D3(BJ)": [-2.8, -4.1, -5.8], "ωB97M-V": [-3.0, -3.0, -4.6]}, "other_reactions": [{"equation": "Ru(tmm)(CO)₃ → Ru(tmm)(CO)₂* + CO", "doubts": ["Some of these results are doubtful; see the notes after them."], "r²SCAN+rVV10": {"reaction_energy_with_the_by_product_in_the_gas_eV": 0.93}, "notes_on_the_results": {"doubts": ["Its saddle is very loose, or another motion's."]}}]}}, "inhibitor_on_the_clean_surfaces": {"Pt(111)": {"cell": "1.07 nm², 64 atoms before the gas, 3×3 k-points and 570 eV", "doubts": ["Some of these results are doubtful; see the notes after them."], "whole_molecule": {"held_by": "1 bond between its O and the face's Pt", "shortest_distances_Å": {"its O to the face's Pt": 2.16}, "its_most_stretched_bond": "O–H, by 3%", "bader_charge_of_the_bound_molecule_e": 0.08, "binding_energy_eV": {"r²SCAN+rVV10": -0.87, "rev-vdW-DF2": -0.65, "optB88-vdW": -0.69, "spread": "0.22 eV (25%)"}, "vibrations": "calculated", "desorption": {"log10_prefactor_per_second_at_250_C": 16.5, "log10_rate_constant_per_second": {"r²SCAN+rVV10": [6.9, 8.8, 10.0], "rev-vdW-DF2": [9.5, 10.9, 11.8], "optB88-vdW": [9.1, 10.5, 11.5], "spread": [2.6, 2.1, 1.8]}}}, "fastest_reaction_by_r²SCAN+rVV10_at_250_C": {"equation": "AcOH → OAc* + H*, by O–H scission", "doubts": ["Some of these results are doubtful; see the notes after them."], "sort": "scission of its O–H bond", "lengths_at_its_top_Å": {"O–H, parting": 1.56}, "bader_charge_of_the_gas's_atoms_at_its_end_e": -0.41, "barrier_eV": {"r²SCAN+rVV10": 0.6, "rev-vdW-DF2": 0.6, "optB88-vdW": 0.59, "spread": "0.01 eV (2%)"}, "top_eV": {"r²SCAN+rVV10": -0.28, "rev-vdW-DF2": -0.05, "optB88-vdW": -0.1, "spread": "0.23 eV (82%)"}, "reaction_energy_eV": {"r²SCAN+rVV10": -0.97, "rev-vdW-DF2": -0.61, "optB88-vdW": -0.66, "spread": "0.36 eV (37%)"}, "vibrations": "calculated", "log10_prefactor_per_second_at_250_C": 12.4, "notes_on_the_results": {"doubts": ["By r²SCAN+rVV10 at 250 °C its H could return within a second, so its rate holds only if that H is carried off."]}}, "log10_rate_of_the_fastest_reaction_per_site_per_second": {"r²SCAN+rVV10": [5.2, 4.5, 4.0], "rev-vdW-DF2": [2.7, 2.4], "optB88-vdW": [3.3, 2.9, 2.6]}, "other_reactions": [{"equation": "AcOH → C₂H₃O₂* + H*, by C–H scission", "doubts": ["Some of these results are doubtful; see the notes after them."], "r²SCAN+rVV10": {"reaction_energy_eV": -0.94}, "notes_on_the_results": {"doubts": ["Its reaction energy is that of a lower form of the product, to which no way was calculated."]}}], "notes_on_the_results": {"doubts": ["The program warned of the electronic state or energy of the bound molecule (unconfirmed nonmagnetic state)."]}}, "SiO₂": {"cell": "1.45 nm², 101 atoms before the gas, 1×1 k-points and 540 eV", "whole_molecule": {"held_by": "2 hydrogen bonds between its O and the face's H and 1 hydrogen bond between its H and the face's O", "shortest_distances_Å": {"its O to the face's H": 1.74, "its H to the face's O": 1.82}, "bader_charge_of_the_bound_molecule_e": 0.03, "binding_energy_eV": {"r²SCAN+rVV10": -1.1, "rev-vdW-DF2": -1.05, "optB88-vdW": -1.18, "HSE06-D3(BJ)": -1.12, "ωB97M-V": -1.06, "spread": "0.13 eV (12%)"}, "vibrations": "calculated", "desorption": {"log10_prefactor_per_second_at_250_C": 17.8, "log10_rate_constant_per_second": {"r²SCAN+rVV10": [5.9, 8.2, 9.7], "rev-vdW-DF2": [6.5, 8.7, 10.1], "optB88-vdW": [4.9, 7.4, 9.0], "HSE06-D3(BJ)": [5.7, 8.0, 9.6], "ωB97M-V": [6.4, 8.6, 10.0], "spread": [1.6, 1.3, 1.1]}}}, "fastest_reaction_by_r²SCAN+rVV10_at_250_C": {"equation": "OH* + AcOH → OAc* + H₂O", "sort": "condensation of its O–H with the face's O–H group", "lengths_at_its_top_Å": {"O–H, parting": 1.17, "Si–O, parting": 1.78, "H–O, forming": 1.22, "Si–O, forming": 1.84}, "barrier_eV": {"r²SCAN+rVV10": 1.08, "rev-vdW-DF2": 1.09, "optB88-vdW": 1.15, "HSE06-D3(BJ)": 1.16, "ωB97M-V": 1.15, "spread": "0.08 eV (7%)"}, "top_eV": {"r²SCAN+rVV10": -0.02, "rev-vdW-DF2": 0.04, "optB88-vdW": -0.04, "HSE06-D3(BJ)": 0.04, "ωB97M-V": 0.09, "spread": "0.13 eV"}, "reaction_energy_with_the_by_product_in_the_gas_eV": {"r²SCAN+rVV10": 0.02, "rev-vdW-DF2": 0.08, "optB88-vdW": -0.01, "HSE06-D3(BJ)": 0.03, "ωB97M-V": -0.02, "spread": "0.10 eV"}, "the_same_with_the_product_settled_to_a_lower_form_which_the_rates_do_not_use_eV": {"r²SCAN+rVV10": -0.14, "rev-vdW-DF2": -0.14, "optB88-vdW": -0.2, "HSE06-D3(BJ)": -0.17, "ωB97M-V": -0.16, "spread": "0.06 eV (43%)"}, "desorption_barrier_of_the_by_product_eV": {"r²SCAN+rVV10": 0.55, "rev-vdW-DF2": 0.53, "optB88-vdW": 0.59, "HSE06-D3(BJ)": 0.54, "ωB97M-V": 0.48, "spread": "0.11 eV (20%)"}, "vibrations": "calculated", "log10_prefactor_per_second_at_250_C": 12.2}, "log10_rate_of_the_fastest_reaction_per_site_per_second": {"r²SCAN+rVV10": [-0.1, 0.0, 0.0], "rev-vdW-DF2": [-0.7, -0.6, -0.6], "optB88-vdW": [-0.5, 0.1, 0.1], "HSE06-D3(BJ)": [-0.9, -0.6, -0.6], "ωB97M-V": [-1.3, -1.1, -0.9], "spread": [1.2, 1.2, 1.0]}, "other_reactions": [{"equation": "AcOH → OAc* + H*, by O–H scission, opening one of the face's Si–O bonds", "doubts": ["Its top is the highest structure on the lowest way through all that DFT's search calculated, and may be no true saddle.", "Some of these results are doubtful; see the notes after them."], "r²SCAN+rVV10": {"reaction_energy_eV": -0.92}, "notes_on_the_results": {"doubts": ["At 250 °C its product mostly falls back.", "Its top has no imaginary vibration among the atoms that were moved, so it's very flat, or needs more of the face to move."]}}]}}, "inhibitor_layers": {"Pt(111)": {"form": "a layer of C₂H₃O₂ from AcOH, held by O–Pt bonds (AcOH → C₂H₃O₂* + ½ H₂)", "molecules_in_the_cell": 12, "molecules_per_nm2": 7.2, "height_Å": 4.6, "bonds_to_the_face": {"O–Pt": {"for_each_molecule": 2.0, "mean_Å": 2.1}}, "share_of_the_face_hidden_from_above": 0.98, "widest_opening_from_above_Å": 0.6, "widest_opening_with_one_missing_Å": 2.5, "energy_of_adding_the_first_eV": {"r²SCAN+rVV10": -0.52, "rev-vdW-DF2": -0.28, "optB88-vdW": -0.34, "spread": "0.24 eV (46%)"}, "loss_by_heat": {"equation": "C₂H₃O₂* → CH₃* + CO₂", "doubts": ["An acid's layer on a metal may also decompose by C–H scission, which wasn't searched, and so may go far sooner than this.", "Some of these results are doubtful; see the notes after them."], "top_eV": {"r²SCAN+rVV10": 2.53, "rev-vdW-DF2": 2.45, "optB88-vdW": 2.51, "spread": "0.08 eV (3%)"}, "reaction_energy_with_the_by_product_in_the_gas_eV": {"r²SCAN+rVV10": 0.66, "rev-vdW-DF2": 0.43, "optB88-vdW": 0.49, "spread": "0.23 eV (35%)"}, "vibrations": "calculated", "log10_rate_per_molecule_per_second": {"r²SCAN+rVV10": [-15.8, -10.2, -6.4], "rev-vdW-DF2": [-14.8, -9.4, -5.8], "optB88-vdW": [-10.0, -6.2]}, "notes_on_the_results": {"doubts": ["A stretch of its way has no located saddle, and a higher one may lie there."]}}}, "SiO₂": {"form": "a layer of C₂H₃O₂ from AcOH, held by O–Si bonds, in place of some of the face's OH (AcOH + OH* → C₂H₃O₂* + H₂O)", "molecules_in_the_cell": 5, "molecules_per_nm2": 3.4, "bonds_to_the_face": {"O–Si": {"for_each_molecule": 1.0, "mean_Å": 1.65}}, "hydrogen_bonds": {"the face's O–H to its O": {"for_each_molecule": 0.2}}, "share_of_the_face_hidden_from_above": 0.6, "widest_opening_from_above_Å": 4.5, "widest_opening_with_one_missing_Å": 7.0, "face's_protons_left_in_the_cell": {"O–H": 1}, "energy_of_adding_the_first_eV": {"r²SCAN+rVV10": -0.14, "rev-vdW-DF2": -0.14, "optB88-vdW": -0.2, "HSE06-D3(BJ)": -0.17, "ωB97M-V": -0.16, "spread": "0.06 eV (43%)"}, "loss_by_heat": {"equation": "C₂H₃O₂* + H* → AcOH", "doubts": ["Some of these results are doubtful; see the notes after them."], "top_eV": {"r²SCAN+rVV10": 1.04, "rev-vdW-DF2": 0.92, "optB88-vdW": 0.96, "HSE06-D3(BJ)": 1.13, "ωB97M-V": 1.04, "spread": "0.21 eV (20%)"}, "reaction_energy_with_the_by_product_in_the_gas_eV": {"r²SCAN+rVV10": 1.58, "rev-vdW-DF2": 1.35, "optB88-vdW": 1.54, "HSE06-D3(BJ)": 1.57, "ωB97M-V": 1.6, "spread": "0.25 eV (16%)"}, "vibrations": "calculated", "log10_rate_per_molecule_per_second": {"r²SCAN+rVV10": [0.2, 3.3, 5.2], "rev-vdW-DF2": [2.6, 4.8, 6.3], "optB88-vdW": [0.8, 3.9, 5.8], "HSE06-D3(BJ)": [0.0, 2.8, 4.6], "ωB97M-V": [0.0, 3.3, 5.2], "spread": [2.6, 2.0, 1.7]}, "notes_on_the_results": {"doubts": ["The step C₂H₃O₂* + H* → AcOH uses up a cell's 1 remaining acidic H, so by itself it can take at most 1 of its 5 molecules, and only thins the layer.", "The layer is crowded, in that its weakest molecule gains 0.3 eV less than a lone one in r²SCAN+rVV10. Any one molecule's loss can relieve that, so a fast loss may only thin the layer."]}}, "loss_by_H₂": {"equation": "C₂H₃O₂* + H₂ → AcOH + H*", "doubts": ["Some of these results are doubtful; see the notes after them."], "top_eV": {"r²SCAN+rVV10": 1.58, "rev-vdW-DF2": 1.58, "optB88-vdW": 1.64, "HSE06-D3(BJ)": 1.6, "ωB97M-V": 1.76, "spread": "0.18 eV (11%)"}, "reaction_energy_with_the_by_product_in_the_gas_eV": {"r²SCAN+rVV10": 1.15, "rev-vdW-DF2": 1.04, "optB88-vdW": 1.22, "HSE06-D3(BJ)": 1.04, "ωB97M-V": 1.14, "spread": "0.18 eV (16%)"}, "vibrations": "calculated", "log10_rate_per_molecule_per_second": {"r²SCAN+rVV10": [-16.6, -12.8, -10.3], "rev-vdW-DF2": [-16.5, -12.8, -10.2], "optB88-vdW": [-17.3, -13.4, -10.8], "HSE06-D3(BJ)": [-16.8, -13.0, -10.4], "ωB97M-V": [-18.7]}, "notes_on_the_results": {"doubts": ["The layer is crowded, in that its weakest molecule gains 0.3 eV less than a lone one in r²SCAN+rVV10. Any one molecule's loss can relieve that, so a fast loss may only thin the layer."]}}}}, "precursor_on_a_full_layer": {"Pt(111)": {"note": "These take the layer as given, though r²SCAN+rVV10 doesn't show it to stay at 350 °C.", "cell": "1.67 nm², with 184 atoms in the slab and its layer, 2×2 k-points and a cutoff of 570 eV", "whole_molecule": {"held_by": "no bond or hydrogen bond, going by distances", "shortest_distances_Å": {"its O to an inhibitor's H": 2.69}, "height_of_its_Ru_above_the_undisturbed_layer's_highest_heavy_atom_Å": 4.1, "bader_charge_of_the_bound_molecule_e": -0.02, "binding_energy_eV": {"r²SCAN+rVV10": -0.38, "rev-vdW-DF2": -0.28}, "vibrations": "estimated", "desorption": {"log10_rate_constant_per_second": {"r²SCAN+rVV10": ["at once", "at once", "at once"], "rev-vdW-DF2": ["at once", "at once", "at once"], "optB88-vdW": ["at once", "at once", "at once"]}}}, "fastest_reaction_by_r²SCAN+rVV10_at_250_C": {"equation": "[C₂H₃O₂]* + Ru(tmm)(CO)₃ → [C₂H₃O₂]Ru(tmm)(CO)₂* + CO, where the inhibitor's group is in square brackets", "doubts": ["Its by-product was started where a simple model of dispersion holds it well, so it may bind more strongly elsewhere on the surface.", "Some of these results are doubtful; see the notes after them."], "sort": "an attack at a lone pair of the inhibitor's O", "lengths_at_its_top_Å": {"Ru–C, parting": 2.64, "Ru–O, forming": 2.72}, "barrier_eV": {"rev-vdW-DF2": 2.04, "optB88-vdW": 1.91}, "reaction_energy_with_the_by_product_in_the_gas_eV": {"r²SCAN+rVV10": 1.15, "rev-vdW-DF2": 1.19, "optB88-vdW": 0.95, "spread": "0.24 eV (21%)"}, "desorption_barrier_of_the_by_product_eV": {"r²SCAN+rVV10": 0.13, "rev-vdW-DF2": 0.11, "optB88-vdW": 0.17, "spread": "0.06 eV (46%)"}, "vibrations": "estimated", "log10_prefactor_per_second_at_250_C": 12.4, "notes_on_the_results": {"doubts": ["Its saddle wasn't followed down to the reactants and the products."]}}, "log10_rate_of_the_fastest_reaction_per_site_per_second": {"rev-vdW-DF2": [-22.6, -18.5, -15.7], "optB88-vdW": [-19.1, -15.7, -13.4]}}, "SiO₂": {"note": "These take the layer as given, though r²SCAN+rVV10 doesn't show it to stay at 150 or 250 or 350 °C.", "cell": "1.45 nm², with 126 atoms in the slab and its layer, 1×1 k-points and a cutoff of 540 eV", "whole_molecule": {"held_by": "no bond or hydrogen bond, going by distances", "shortest_distances_Å": {"its C to an inhibitor's O": 3.03}, "height_of_its_Ru_above_the_undisturbed_layer's_highest_heavy_atom_Å": 0.7, "bader_charge_of_the_bound_molecule_e": 0.01, "binding_energy_eV": {"r²SCAN+rVV10": -0.61, "rev-vdW-DF2": -0.54, "optB88-vdW": -0.8, "HSE06-D3(BJ)": -0.64, "ωB97M-V": -0.66, "spread": "0.26 eV (43%)"}, "vibrations": "estimated", "desorption": {"log10_prefactor_per_second_at_250_C": 17.6, "log10_rate_constant_per_second": {"r²SCAN+rVV10": [11.6, 12.8, "at once"], "rev-vdW-DF2": [12.5, "at once", "at once"], "optB88-vdW": [9.4, 12.0], "HSE06-D3(BJ)": [11.2, 12.4, "at once"], "ωB97M-V": [12.3, "at once"]}}}, "fastest_reaction_by_r²SCAN+rVV10_at_250_C": {"equation": "[C₂H₃O₂]* + Ru(tmm)(CO)₃ → [C₂H₃O₂]Ru(tmm)(CO)₂* + CO, where the inhibitor's group is in square brackets", "doubts": ["Some of these results are doubtful; see the notes after them."], "sort": "an attack at a lone pair of the inhibitor's O", "lengths_at_its_top_Å": {"Ru–C, parting": 2.78, "Ru–O, forming": 2.63}, "barrier_eV": {"r²SCAN+rVV10": 1.86, "rev-vdW-DF2": 1.84, "optB88-vdW": 1.81, "HSE06-D3(BJ)": 1.89}, "reaction_energy_with_the_by_product_in_the_gas_eV": {"r²SCAN+rVV10": 0.91, "rev-vdW-DF2": 0.96, "optB88-vdW": 0.74, "HSE06-D3(BJ)": 0.88, "ωB97M-V": 0.65, "spread": "0.31 eV (34%)"}, "desorption_barrier_of_the_by_product_eV": {"r²SCAN+rVV10": 0.15, "rev-vdW-DF2": 0.15, "optB88-vdW": 0.23, "HSE06-D3(BJ)": 0.18, "ωB97M-V": 0.17, "spread": "0.08 eV (53%)"}, "vibrations": "estimated", "log10_prefactor_per_second_at_250_C": 13.5, "notes_on_the_results": {"doubts": ["Its saddle wasn't followed down to the reactants and the products."]}}, "log10_rate_of_the_fastest_reaction_per_site_per_second": {"r²SCAN+rVV10": [-15.7, -12.7, -10.7], "rev-vdW-DF2": [-16.3, -13.2, -11.1], "optB88-vdW": [-12.9, -10.5, -8.8], "HSE06-D3(BJ)": [-15.6, -12.6, -10.6]}, "other_reactions": [{"equation": "O–H* + Ru(tmm)(CO)₃ → O–Ru(CO)₃(tmm·H)*", "doubts": ["Some of these results are doubtful; see the notes after them."], "notes_on_the_results": {"doubts": ["At 250 °C its product mostly falls back.", "Its saddle wasn't followed down to the reactants and the products.", "Other bonds changed too, or an inhibitor was pushed up, and the energies include that."]}}]}}, "precursor_on_a_layer_with_one_molecule_missing": {"Pt(111)": {"note": "These take the layer as given, though r²SCAN+rVV10 doesn't show it to stay at 350 °C.", "cell": "1.67 nm², with 177 atoms in the slab and its layer, 2×2 k-points and a cutoff of 570 eV", "whole_molecule": {"held_by": "no bond or hydrogen bond, going by distances", "shortest_distances_Å": {"its C to an inhibitor's H": 2.72}, "height_of_its_Ru_above_the_undisturbed_layer's_highest_heavy_atom_Å": 2.7, "bader_charge_of_the_bound_molecule_e": -0.01, "binding_energy_eV": {"r²SCAN+rVV10": -0.57, "rev-vdW-DF2": -0.42, "optB88-vdW": -0.68, "spread": "0.26 eV (46%)"}, "vibrations": "estimated", "desorption": {"log10_rate_constant_per_second": {"r²SCAN+rVV10": [12.1, "at once", "at once"], "rev-vdW-DF2": ["at once", "at once", "at once"], "optB88-vdW": [10.8, 12.1, 13.0]}}}, "fastest_reaction_by_r²SCAN+rVV10_at_250_C": {"equation": "[C₂H₃O₂]* + Ru(tmm)(CO)₃ → [C₂H₃O₂]Ru(tmm)(CO)₂* + CO, where the inhibitor's group is in square brackets", "doubts": ["Some of these results are doubtful; see the notes after them."], "sort": "an attack at a lone pair of the inhibitor's O", "lengths_at_its_top_Å": {"Ru–C, parting": 2.7, "Ru–O, forming": 2.71}, "barrier_eV": {"rev-vdW-DF2": 2.07, "optB88-vdW": 2.05}, "reaction_energy_with_the_by_product_in_the_gas_eV": {"r²SCAN+rVV10": 1.04, "rev-vdW-DF2": 1.08, "optB88-vdW": 0.85, "spread": "0.23 eV (22%)"}, "desorption_barrier_of_the_by_product_eV": {"r²SCAN+rVV10": 2.04, "rev-vdW-DF2": 1.77, "optB88-vdW": 1.78, "spread": "0.27 eV (13%)"}, "vibrations": "estimated", "log10_prefactor_per_second_at_250_C": 12.6, "notes_on_the_results": {"doubts": ["Its saddle wasn't followed down to the reactants and the products."]}}, "log10_rate_of_the_fastest_reaction_per_site_per_second": {"rev-vdW-DF2": [-21.1, -17.3, -14.7], "optB88-vdW": [-17.7, -14.6, -12.4]}}, "SiO₂": {"note": "These take the layer as given, though r²SCAN+rVV10 doesn't show it to stay at 150 or 250 or 350 °C.", "cell": "1.45 nm², with 121 atoms in the slab and its layer, 1×1 k-points and a cutoff of 540 eV", "whole_molecule": {"held_by": "no bond or hydrogen bond, going by distances", "shortest_distances_Å": {"its O to an inhibitor's C": 2.84}, "height_of_its_Ru_above_the_undisturbed_layer's_highest_heavy_atom_Å": 0.1, "bader_charge_of_the_bound_molecule_e": 0.0, "binding_energy_eV": {"r²SCAN+rVV10": -0.65, "rev-vdW-DF2": -0.53, "optB88-vdW": -0.79, "HSE06-D3(BJ)": -0.65, "ωB97M-V": -0.69, "spread": "0.26 eV (40%)"}, "vibrations": "estimated", "desorption": {"log10_prefactor_per_second_at_250_C": 17.6, "log10_rate_constant_per_second": {"r²SCAN+rVV10": [11.2, 12.4, "at once"], "rev-vdW-DF2": [12.6, "at once", "at once"], "optB88-vdW": [9.5, 11.0, 12.1], "HSE06-D3(BJ)": [11.1, 12.4, "at once"], "ωB97M-V": [10.6, 12.0, 12.9], "spread": [3.1, null, null]}}}, "fastest_reaction_by_r²SCAN+rVV10_at_250_C": {"equation": "O–H* + Ru(tmm)(CO)₃ → O–Ru(CO)₃(tmm·H)*", "doubts": ["Some of these results are doubtful; see the notes after them."], "sort": "addition of the face's O–H to its tmm ligand and its Ru", "lengths_at_its_top_Å": {"O–H, parting": 1.6, "H–C, forming": 1.23, "Ru–O, forming": 2.99}, "barrier_eV": {"r²SCAN+rVV10": 1.44, "rev-vdW-DF2": 1.32, "optB88-vdW": 1.26, "HSE06-D3(BJ)": 1.42, "ωB97M-V": 1.42, "spread": "0.18 eV (12%)"}, "vibrations": "calculated and estimated", "log10_prefactor_per_second_at_250_C": 12.5, "notes_on_the_results": {"doubts": ["By r²SCAN+rVV10 at 250 °C its product mostly falls back, so its rate rests on the assumed further step, and would be higher if that is quicker."]}}, "log10_rate_of_the_fastest_reaction_per_site_per_second": {"r²SCAN+rVV10": [-10.7, -10.4, -10.7], "rev-vdW-DF2": [-11.3, -11.0], "optB88-vdW": [-7.0, -8.0, -8.0], "HSE06-D3(BJ)": [-10.5, -10.8, -10.1], "ωB97M-V": [-9.9, -9.8, -8.6]}, "other_reactions": [{"equation": "Ru(tmm)(CO)₃ → Ru(tmm)(CO)₂* + CO", "r²SCAN+rVV10": {"reaction_energy_with_the_by_product_in_the_gas_eV": 1.31}}, {"equation": "[C₂H₃O₂]* + Ru(tmm)(CO)₃ → [C₂H₃O₂]Ru(tmm)(CO)₂* + CO, where the inhibitor's group is in square brackets", "doubts": ["Some of these results are doubtful; see the notes after them."], "r²SCAN+rVV10": {"reaction_energy_with_the_by_product_in_the_gas_eV": 0.98}, "notes_on_the_results": {"doubts": ["Its saddle wasn't followed down to the reactants and the products."]}}]}}, "comparison": {"about": "These are calculated steps on ideal slabs, and no forecast of whether or where a film grows, even where the methods agree. A rule that we built on such steps called 22 of 50 published cases of selective deposition rightly (44%), where always saying “no selectivity” gets 25. What follows comes from the same states as the rates above. The precursor's uptake is how often an empty site gains it for at least a second. Where the bound molecule stays that long, every collision is assumed to count, less any that a calculated saddle before that state turns back. Otherwise it's the collisions times the chance of its likeliest reaction that leaves its central atom there. It has a range where a product can fall back or carry that atom off, or where the whole molecule, if it ignored its neighbours, would fill most sites but leaves within a second, as the further step that uses that state up takes a second or no time. Where r²SCAN+rVV10 has a by-product leave within that second, its calculated exit is the further step, and gives no range. By our own criterion the inhibitor stays where a lone molecule takes the layer's form within 100 s at 100 Pa, and then can't return to the gas within a second. A form that loses an H to a metal, or an acidic one to a bare metallic nitride's N or a metal's adsorbed O (whose hop to the metal is assumed), stays instead unless it's over 0.2 eV uphill in free energy, with that H adsorbed or gone as H₂ at 0.1 Pa, and always where we lack the H's energy. The layer is then taken to be complete, unless heat removes one of its molecules, or takes one over the top of a scission on a metal (other than a β hydrogen's), within a second, which may only thin it, and the precursor then has no rate. Nor has it where a form that wouldn't last crosses such a top, or loses one of two fragments other than H, sooner than it returns to the gas. Otherwise, where no form stays the surface is taken to be clean, though a few molecules may still break there, and where only another form does, whose layer wasn't calculated, the precursor has no rate. A layer is full by our own cut-off on what a further molecule gains, and a missing molecule's site is as it was before the inhibitor came. Further bonds, cross-links and reactions of a molecule's leftover ligands are left out, and only a few sorts of loss were searched. A form that has given off a by-product is assumed not to return, though on a hydroxylated oxide it might, by taking a neighbouring OH's proton.", "the_inhibitor's_fate": {"Pt(111)": {"note": "These leave out a possible way of decomposing, which wasn't searched.", "r²SCAN+rVV10": ["stays", "stays only if its by-product can't return", "has no known fate (its layer's energies and a lone molecule's disagree)"], "rev-vdW-DF2": ["has no known fate (its layer's energies and a lone molecule's disagree)", "doesn't stay", "doesn't stay"], "optB88-vdW": ["stays only if its by-product can't return", "doesn't stay", "doesn't stay"]}, "SiO₂": {"r²SCAN+rVV10": ["is thinned by heat", "is thinned by heat", "is thinned by heat"], "rev-vdW-DF2": ["is thinned by heat", "is thinned by heat", "is thinned by heat"], "optB88-vdW": ["is thinned by heat", "is thinned by heat", "is thinned by heat"], "HSE06-D3(BJ)": ["stays", "is thinned by heat", "is thinned by heat"], "ωB97M-V": ["is thinned by heat", "is thinned by heat", "is thinned by heat"]}}, "log10_of_the_precursor's_uptake_on_Pt(111)_over_that_on_SiO₂": {"without the inhibitor": {"r²SCAN+rVV10": [7.6, 8.0, "7.0 to 9.6"], "rev-vdW-DF2": [8.5, "7.9 to 9.6", "7.5 to 11.0"], "optB88-vdW": [4.5, "4.7 to 6.4", "4.8 to 8.3"], "spread": [4.0, 3.3, 2.7]}}, "at_250_C": {"the inhibitor": "By r²SCAN+rVV10, on Pt(111) the inhibitor stays only if its by-product can't return, and on SiO₂ it is thinned by heat. On Pt(111) the layer's form lasts only if the H that it loses is carried off. On Pt(111) the full layer's free energy is about 0.5 eV a cell above that of the clean face, with its by-product at 0.1 Pa, so it may not fill. On Pt(111) the layer may decompose far sooner than calculated, by a scission that wasn't searched. On Pt(111) no rate is given for the layer's loss by H₂. On SiO₂ heat removes a better-held molecule of the layer in about 10^-3 s (C₂H₃O₂* + H* → AcOH, +1.6 eV), but that uses up the acidic H, and so only thins it. What that leaves can differ from the calculated gap. By rev-vdW-DF2 and optB88-vdW, on Pt(111) it doesn't stay.", "without the inhibitor": "By r²SCAN+rVV10, on Pt(111) the precursor binds by 4.0 eV and stays, and is assumed to be taken up at every collision, which is an upper limit, as any barrier on its way in is left out. On Pt(111) its bound state already has a bond far longer than in the gas, and so is partly reacted. On SiO₂ the precursor is taken up by reacting (O–H* + Ru(tmm)(CO)₃ → O–Ru(CO)₃(tmm·H)*), at about 10^-4 s⁻¹. Its calculated uptake is at least tenfold faster on Pt(111) by all 3 methods."}}}